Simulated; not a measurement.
{"formula": "NaClO4·2H2O", "space_group": "P-1", "property": "phonon spectrum", "method": {"name": "harmonic phonons by finite displacements in r²SCAN+rVV10", "program": "The DFT code for the forces and phonopy 4.13 for the interpolation, with our own scripts for the force constants and sums", "known_error": "In our tests of r²SCAN on insulators without moments, the highest optical frequency at Γ, without any longitudinal shift, was typically 1.3% from the measured one (91 crystals) and the entropy at 298 K 1.2% (62), with nine in ten within about 6 and 4%, but one soft polar mode was 30% too low."}, "notes": ["The force constants are from frozen waves at 8 distinct wavevectors, on a superlattice that is at least 12 Å across.", "The LO–TO splitting is from Born charges and ε∞ found by perturbation theory with r²SCAN.", "The optical frequencies at Γ are without the shift of the longitudinal modes.", "The sums over the modes are given whether or not the crystal survives to each temperature, and leave out anharmonicity and thermal expansion.", "An instability between the calculated wavevectors could be missed, as could a weak one to a uniform strain.", "The Debye temperature is that of a Debye spectrum with the same mean frequency, and can lie far from the usual one, which rests on the sound waves.", "Wavevectors q are in the reciprocal axes of the conventional cell.", "The remaining notes are on the crystal's structure and ground state.", "The gap in r²SCAN+rVV10 is typically 20 to 30% too narrow, by our tests."], "caution": "Some of these results are doubtful; see the notes after them.", "structure": {"cell": {"a": 6.012, "b": 6.895, "c": 7.399, "alpha": 63.9, "beta": 84.4, "gamma": 68.81}, "sites": [["Na", "2i", 0.2067, 0.1092, 0.0121], ["H", "2i", 0.1463, 0.6947, 0.3107], ["H", "2i", 0.2711, 0.6107, 0.1544], ["H", "2i", 0.4523, 0.1743, 0.6405], ["H", "2i", 0.4478, 0.929, 0.7257], ["Cl", "2i", 0.2218, 0.6451, 0.7242], ["O", "2i", 0.0303, 0.8432, 0.7263], ["O", "2i", 0.1612, 0.7465, 0.1664], ["O", "2i", 0.1542, 0.5675, 0.5929], ["O", "2i", 0.2816, 0.4581, 0.9269], ["O", "2i", 0.4335, 0.7068, 0.6528], ["O", "2i", 0.4529, 0.0439, 0.7661]], "relaxed_in": "r²SCAN+rVV10", "starting_structure": "a calculated one from the Materials Project"}, "values": {"has_imaginary_modes": null, "highest_frequency_cm-1": 3767, "optical_frequencies_at_gamma_cm-1": [32, 63, 66, 81, 86, 89, 96, 98, 103, 110, 128, 146, 154, 156, 165, 167, 171, 188, 188, 209, 213, 246, 248, 266, 268, 292, 302, 374, 395, 397, 434, 447, 449, 462, 468, 477, 488, 504, 521, 587, 593, 610, 614, 621, 627, 646, 650, 659, 660, 943, 944, 1064, 1070, 1107, 1127, 1150, 1159, 1635, 1644, 1654, 1674, 3606, 3608, 3632, 3633, 3745, 3748, 3753, 3753], "highest_longitudinal_frequency_at_gamma_cm-1": 3767, "frequencies_at_zone_boundary_cm-1": {"q = (0, 0, 1/2)": [22, 37, 43, 58, 60, 79, 83, 84, 94, 96, 98, 103, 104, 117, 149, 151, 159, 166, 166, 181, 195, 196, 209, 210, 246, 247, 268, 269, 295, 302, 378, 382, 418, 439, 447, 450, 467, 470, 480, 481, 504, 520, 593, 596, 608, 615, 623, 627, 646, 652, 659, 661, 943, 944, 1067, 1073, 1131, 1138, 1156, 1168, 1646, 1646, 1656, 1672, 3605, 3611, 3631, 3647, 3745, 3750, 3752, 3764], "q = (1/2, 0, 1/2)": [23, 48, 50, 51, 66, 71, 77, 81, 90, 90, 98, 102, 109, 114, 141, 143, 160, 162, 173, 180, 182, 192, 214, 223, 241, 242, 267, 279, 295, 303, 370, 397, 410, 430, 447, 450, 471, 472, 486, 497, 515, 527, 582, 595, 617, 618, 627, 630, 646, 650, 665, 671, 944, 944, 1058, 1085, 1112, 1142, 1167, 1170, 1642, 1650, 1651, 1672, 3606, 3612, 3632, 3637, 3745, 3747, 3751, 3764], "q = (0, 1/2, 0)": [31, 43, 51, 54, 64, 70, 70, 78, 84, 93, 98, 104, 110, 138, 139, 142, 166, 169, 169, 178, 183, 186, 207, 213, 247, 248, 267, 270, 296, 301, 370, 393, 414, 430, 444, 449, 466, 470, 479, 494, 515, 522, 595, 602, 607, 608, 618, 626, 645, 646, 656, 671, 943, 944, 1071, 1080, 1109, 1122, 1166, 1179, 1641, 1649, 1650, 1681, 3607, 3614, 3630, 3640, 3744, 3751, 3754, 3760], "q = (1/2, 1/2, 0)": [32, 38, 52, 57, 65, 72, 79, 81, 86, 93, 97, 104, 106, 109, 138, 147, 157, 161, 172, 178, 180, 187, 218, 220, 241, 242, 267, 282, 294, 301, 371, 397, 417, 436, 449, 450, 466, 468, 490, 496, 512, 535, 596, 600, 608, 613, 617, 626, 652, 656, 659, 675, 943, 945, 1056, 1111, 1116, 1118, 1157, 1170, 1641, 1643, 1650, 1675, 3609, 3612, 3633, 3634, 3744, 3751, 3752, 3758], "q = (0, 1/2, 1/2)": [32, 40, 51, 56, 64, 67, 72, 88, 91, 94, 107, 109, 110, 132, 145, 146, 159, 163, 167, 172, 189, 191, 206, 208, 248, 251, 264, 269, 297, 304, 380, 399, 414, 423, 448, 450, 467, 472, 475, 491, 514, 520, 593, 600, 608, 614, 623, 625, 646, 646, 656, 673, 943, 944, 1066, 1074, 1114, 1133, 1160, 1188, 1641, 1647, 1650, 1678, 3605, 3620, 3633, 3639, 3743, 3753, 3754, 3761], "q = (1/2, 1/2, 1/2)": [37, 41, 47, 53, 68, 74, 81, 84, 89, 89, 106, 107, 117, 122, 131, 142, 151, 162, 169, 170, 183, 187, 214, 223, 242, 243, 273, 283, 296, 298, 376, 406, 416, 424, 447, 450, 469, 470, 489, 498, 512, 517, 593, 594, 609, 618, 620, 630, 646, 656, 657, 690, 944, 944, 1071, 1074, 1117, 1143, 1162, 1169, 1642, 1643, 1650, 1673, 3606, 3617, 3634, 3636, 3743, 3751, 3754, 3759], "q = (1/2, 0, 0)": [43, 43, 44, 53, 61, 64, 67, 79, 85, 90, 102, 102, 116, 126, 143, 146, 153, 162, 167, 173, 182, 192, 211, 222, 241, 244, 265, 278, 297, 302, 392, 396, 404, 417, 451, 452, 466, 471, 489, 498, 509, 547, 586, 600, 612, 616, 625, 627, 649, 657, 659, 685, 944, 945, 1067, 1093, 1119, 1125, 1161, 1171, 1638, 1643, 1654, 1676, 3608, 3609, 3631, 3633, 3745, 3747, 3753, 3757]}, "dispersion_cm-1": {"(ζ, 0, 0)": {"ζ = 0": [0, 0, 0, 32, 63, 69, 81, 89, 94, 98, 98, 105, 110, 128, 146, 156, 158, 165, 167, 171, 188, 188, 210, 213, 246, 254, 266, 269, 296, 302, 374, 397, 410, 434, 447, 450, 464, 468, 477, 499, 504, 538, 587, 608, 614, 621, 627, 627, 650, 651, 659, 691, 944, 945, 1070, 1081, 1118, 1127, 1159, 1174, 1636, 1644, 1656, 1674, 3606, 3609, 3632, 3633, 3745, 3748, 3753, 3757], "ζ = 1/4*": [20, 30, 37, 50, 54, 69, 73, 86, 89, 93, 99, 105, 117, 125, 140, 149, 157, 164, 168, 171, 184, 195, 209, 215, 243, 248, 267, 275, 296, 302, 382, 396, 413, 420, 451, 451, 465, 470, 483, 496, 509, 542, 588, 608, 611, 618, 625, 627, 650, 654, 659, 688, 944, 945, 1068, 1087, 1119, 1126, 1160, 1173, 1637, 1644, 1654, 1675, 3607, 3609, 3632, 3633, 3745, 3747, 3753, 3757], "ζ = 1/2": [43, 43, 44, 53, 61, 64, 67, 79, 85, 90, 102, 102, 116, 126, 143, 146, 153, 162, 167, 173, 182, 192, 211, 222, 241, 244, 265, 278, 297, 302, 392, 396, 404, 417, 451, 452, 466, 471, 489, 498, 509, 547, 586, 600, 612, 616, 625, 627, 649, 657, 659, 685, 944, 945, 1067, 1093, 1119, 1125, 1161, 1171, 1638, 1643, 1654, 1676, 3608, 3609, 3631, 3633, 3745, 3747, 3753, 3757]}, "(0, ζ, 0)": {"ζ = 0": [0, 0, 0, 32, 63, 69, 81, 87, 89, 96, 98, 105, 110, 128, 150, 156, 158, 165, 167, 171, 188, 189, 213, 216, 246, 250, 266, 268, 294, 302, 374, 397, 410, 434, 447, 449, 463, 468, 477, 493, 504, 541, 587, 593, 610, 614, 621, 627, 646, 650, 659, 665, 943, 944, 1070, 1071, 1111, 1127, 1159, 1185, 1640, 1644, 1657, 1674, 3606, 3614, 3632, 3635, 3745, 3753, 3753, 3760], "ζ = 1/4*": [17, 31, 40, 51, 62, 70, 78, 82, 87, 90, 96, 101, 113, 133, 144, 149, 164, 167, 169, 175, 185, 187, 210, 215, 247, 248, 268, 268, 295, 301, 372, 395, 413, 432, 445, 449, 464, 469, 477, 494, 509, 532, 591, 596, 610, 612, 619, 626, 645, 650, 657, 668, 943, 944, 1070, 1076, 1110, 1125, 1162, 1183, 1641, 1646, 1654, 1678, 3606, 3614, 3631, 3638, 3745, 3751, 3753, 3760], "ζ = 1/2": [31, 43, 51, 54, 64, 70, 70, 78, 84, 93, 98, 104, 110, 138, 139, 142, 166, 169, 169, 178, 183, 186, 207, 213, 247, 248, 267, 270, 296, 301, 370, 393, 414, 430, 444, 449, 466, 470, 479, 494, 515, 522, 595, 602, 607, 608, 618, 626, 645, 646, 656, 671, 943, 944, 1071, 1080, 1109, 1122, 1166, 1179, 1641, 1649, 1650, 1681, 3607, 3614, 3630, 3640, 3744, 3751, 3754, 3760]}, "(0, 0, ζ)": {"ζ = 0": [0, 0, 0, 32, 63, 66, 81, 86, 89, 97, 98, 110, 110, 128, 151, 155, 156, 165, 167, 184, 188, 197, 210, 213, 246, 248, 266, 268, 292, 302, 374, 397, 400, 446, 447, 452, 462, 468, 477, 488, 504, 525, 587, 599, 614, 615, 621, 627, 646, 650, 659, 660, 943, 944, 1070, 1070, 1127, 1145, 1158, 1159, 1644, 1648, 1655, 1674, 3606, 3609, 3632, 3647, 3745, 3748, 3753, 3762], "ζ = 1/4*": [12, 24, 35, 53, 62, 65, 81, 84, 88, 96, 96, 109, 116, 120, 146, 154, 160, 166, 171, 179, 189, 198, 209, 212, 246, 248, 267, 269, 294, 302, 375, 387, 411, 443, 447, 450, 464, 470, 477, 485, 504, 522, 590, 598, 611, 615, 622, 627, 646, 651, 658, 661, 942, 944, 1068, 1072, 1129, 1140, 1157, 1164, 1644, 1648, 1656, 1673, 3605, 3610, 3632, 3647, 3745, 3749, 3752, 3763], "ζ = 1/2": [22, 37, 43, 58, 60, 79, 83, 84, 94, 96, 98, 103, 104, 117, 149, 151, 159, 166, 166, 181, 195, 196, 209, 210, 246, 247, 268, 269, 295, 302, 378, 382, 418, 439, 447, 450, 467, 470, 480, 481, 504, 520, 593, 596, 608, 615, 623, 627, 646, 652, 659, 661, 943, 944, 1067, 1073, 1131, 1138, 1156, 1168, 1646, 1646, 1656, 1672, 3605, 3611, 3631, 3647, 3745, 3750, 3752, 3764]}}, "density_of_states": {"bin_width_cm-1": 200, "percent_of_modes": [31, 13, 17, 12, 3, 8, 0, 0, 6, 0, 0, 0, 0, 0, 0, 0, 0, 0, 11]}, "mean_frequency_cm-1": 847, "mean_frequency_by_element_cm-1": {"Na": 195, "H": 1668, "Cl": 646, "O": 441}, "debye_temperature_of_the_mean_frequency_K": 1624, "widest_gap_cm-1": 1924, "branch_groups": [{"branches": 24, "range_cm-1": [0, 224], "kinetic_energy_percent": {"O": 72, "Na": 14}}, {"branches": 2, "range_cm-1": [240, 258], "kinetic_energy_percent": {"O": 52, "Na": 42}}, {"branches": 2, "range_cm-1": [264, 283], "kinetic_energy_percent": {"O": 55, "Na": 35}}, {"branches": 2, "range_cm-1": [292, 304], "kinetic_energy_percent": {"Na": 47, "O": 46}}, {"branches": 12, "range_cm-1": [367, 550], "kinetic_energy_percent": {"H": 59, "O": 39}}, {"branches": 6, "range_cm-1": [582, 631], "kinetic_energy_percent": {"O": 57, "H": 28, "Cl": 14}}, {"branches": 4, "range_cm-1": [642, 696], "kinetic_energy_percent": {"H": 55, "O": 38}}, {"branches": 2, "range_cm-1": [942, 945], "kinetic_energy_percent": {"O": 98}}, {"branches": 6, "range_cm-1": [1056, 1194], "kinetic_energy_percent": {"O": 56, "Cl": 43}}, {"branches": 3, "range_cm-1": [1635, 1658], "kinetic_energy_percent": {"H": 93}}, {"branches": 1, "range_cm-1": [1671, 1681], "kinetic_energy_percent": {"H": 93}}, {"branches": 2, "range_cm-1": [3605, 3624], "kinetic_energy_percent": {"H": 95}}, {"branches": 2, "range_cm-1": [3630, 3649], "kinetic_energy_percent": {"H": 95}}, {"branches": 4, "range_cm-1": [3743, 3767], "kinetic_energy_percent": {"H": 94}}], "zero_point_energy_meV_per_atom": 157.5, "vibrational_free_energy_meV_per_atom": {"50 K": 157, "100 K": 155, "200 K": 144, "298 K": 128, "600 K": 51, "1000 K": -98}, "vibrational_entropy_J_per_K_mol_atoms": {"50 K": 2.5, "100 K": 6.4, "200 K": 13.0, "298 K": 18.4, "600 K": 30.3, "1000 K": 40.6}, "isochoric_heat_capacity_J_per_K_mol_atoms": {"50 K": 3.9, "100 K": 7.4, "200 K": 12.0, "298 K": 14.8, "600 K": 19.0, "1000 K": 21.1}, "isochoric_specific_heat_at_298_K_J_per_g_K": 1.12, "mean_on_site_force_constant_N_per_m": {"Na": 64, "H": 287, "Cl": 1324, "O": 427}, "rms_displacement_along_one_axis_at_298_K_Å": null, "rms_displacement_along_one_axis_at_0_K_Å": null, "rms_displacement_by_axis_at_298_K_Å": null}, "ground_state": {"method": "r²SCAN+rVV10", "program": "dft", "energy_above_hull_meV_per_atom": 32, "magnetic_order": "none"}, "notes_on_the_results": {"notes": ["No mode is imaginary at the wavevectors that were calculated. Between them the interpolation dips to 9i cm⁻¹ in a few modes, which is probably its own error.", "The zone's boundary is listed only where a wave doubles the cell. The softest mode there has 60% of its kinetic energy on O, 21% on Cl and 16% on Na.", "The displacements are unsettled and may be far off, and the sums at 50 to 200 K are less sure than the rest, since they rest on the longest waves, which the interpolation makes too soft.", "A mode at Γ or on the zone's boundary is too soft, beside the calculation's noise, to be sure of its frequency or that it's real.", "The dispersion's lines are in the reciprocal axes of the conventional cell, and run from Γ up to the wave that doubles the primitive cell. A point with * is interpolated, which is least sure for the lowest branches, and can make a real mode imaginary. At ζ = 0 the longitudinal modes have their shift for that direction. Here the interpolation may well make the lowest modes too soft."]}, "run_times": {"this_property": ["r²SCAN+rVV10 single point, 334 runs: from 6 s (24 atoms, 4×4×4 k-mesh) to 23 s (48 atoms, 32 k-points) on 16 vCPUs, summing to 74 min.", "r²SCAN DFPT permittivity and Born charges with their ground state (24 atoms, 48 k-points, further k-points of its own for the field's response): 15 s on 16 vCPUs (AMD EPYC).", "phonopy, phonon spectrum and thermal properties from given force constants (24 atoms): 12 s on 4 vCPUs (AMD EPYC).", "phonopy, phonon density of states from given force constants (24 atoms): 6 s on 4 vCPUs (AMD EPYC).", "phonopy, phonon dispersion from given force constants (24 atoms): 2 s on 4 vCPUs (AMD EPYC).", "Together these used 20 vCPU-hours."]}}